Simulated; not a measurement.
{"material": "amorphous Ca₀.₉Zn₀.₁O₁ on Si", "family": "amorphous insulators on silicon, germanium and other cubic channels", "design": {"channel": "Si", "host": "Ca", "guest": "Zn", "share": 0.1, "nitrogen": 0}, "what": "one cell of amorphous Ca₀.₉Zn₀.₁O₁", "formula": "Ca51Zn6O57", "method": "Quenched from the melt with the learned potential PET-MAD, which also gave the vibrations, and relaxed with its cell in r²SCAN (our DFT code). The gap with vibrations is from one snapshot, so its difference from the gap at rest is noisy. A gap is at Γ. It passes over one filled level for every 20 anions, and up to as many empty ones that are spread over fewer than ten atoms. The optical permittivity is from r²SCAN in VASP.", "check_against_measurements": {"summary": "This method failed its check, against internal photoemission from one group on 12 channels and photoemission from seven groups on silicon. Between channels, a change in the insulator's conduction edge over the channel's valence edge was 0.68 eV off (root mean square), where 0.5 was allowed and predicting no change gives 0.70. A change of insulator was 0.69 eV off for electrons, against 0.64, and 0.87 for holes, against 0.92. Without silica, both were about twice as far off as predicting no change. Against internal photoemission, the conduction edges of insulators other than silica lay 0.5 eV too low on silicon, on average, and 0.5 eV too high on germanium. Barriers for holes were 0.7 eV too high on average, and Al₂O₃'s and HfO₂'s on silicon 0.9 to 2.3 eV too high. Nine of the alloy channels weren't compared, SiGe among them. The channel's gap, which the barrier for electrons subtracts, is unchecked, as are the density, the permittivity and the bonds.", "properties": {}}, "caveats": ["By our own rule, a cell is partly crystallised if its cations' strongest Bragg peak is over half a perfect crystal's. Glassy ones have 0.15 to 0.4 of it, and some lie between.", "The hybrid's gaps of these glasses can miss those of real films by about 2 eV either way. Silica's is 9.9 eV against a measured 8.9 (Afanas'ev and Stesmans, 2000)."], "quench_ps": 14.1, "partly_crystallised": false, "gap_ev": {"r2scan": 2.744, "hse06": 3.668, "dielectric_dependent_pbe0": 5.111, "dielectric_dependent_pbe0_with_vibrations": 4.861}, "cations": {"Ca": {"anions_around": 4.804, "median_bond_angstrom": 2.311}, "Zn": {"anions_around": 3.833, "median_bond_angstrom": 1.97}}, "largest_force_left_ev_angstrom": 0.058, "structure_from_learned_potential": {"lattice_angstrom": [[12.784, 0.0, 0.0], [0.0, 12.784, 0.0], [0.0, 0.0, 12.784]], "sites_fractional": [["Ca", 0.8949, 0.0737, 0.6635], ["O", 0.5346, 0.0915, 0.7781], ["O", 0.9332, 0.5812, 0.2883], ["Ca", 0.2326, 0.4135, 0.4614], ["O", 0.1328, 0.4017, 0.2947], ["Zn", 0.4109, 0.0129, 0.8256], ["Ca", 0.4305, 0.8509, 0.0804], ["Ca", 0.1813, 0.8019, 0.1257], ["O", 0.9398, 0.1607, 0.3305], ["Ca", 0.8365, 0.2214, 0.4564], ["O", 0.1828, 0.8499, 0.7036], ["O", 0.0999, 0.1852, 0.1584], ["Ca", 0.3056, 0.242, 0.632], ["Ca", 0.6881, 0.7773, 0.9567], ["Ca", 0.4936, 0.7752, 0.6007], ["O", 0.2837, 0.4831, 0.0807], ["O", 0.0942, 0.4868, 0.5476], ["Ca", 0.6435, 0.3541, 0.0428], ["Ca", 0.5425, 0.2752, 0.8036], ["O", 0.2762, 0.0676, 0.6122], ["Ca", 0.7051, 0.6388, 0.4355], ["Ca", 0.1972, 0.8619, 0.8895], ["O", 0.9714, 0.2784, 0.9662], ["O", 0.0888, 0.7573, 0.9795], ["Ca", 0.7999, 0.4622, 0.274], ["Ca", 0.2472, 0.533, 0.2466], ["O", 0.0338, 0.4988, 0.0424], ["O", 0.7193, 0.4001, 0.886], ["O", 0.2672, 0.0601, 0.8534], ["O", 0.1535, 0.244, 0.7459], ["O", 0.7725, 0.1446, 0.8168], ["O", 0.6069, 0.7333, 0.7954], ["Ca", 0.0287, 0.8449, 0.5892], ["O", 0.038, 0.0216, 0.5725], ["Ca", 0.1429, 0.3521, 0.1112], ["Ca", 0.605, 0.9148, 0.7669], ["O", 0.4263, 0.8812, 0.7415], ["O", 0.1348, 0.7801, 0.4642], ["O", 0.3726, 0.3109, 0.801], ["Ca", 0.9737, 0.9121, 0.0681], ["Ca", 0.7046, 0.4223, 0.5599], ["O", 0.6505, 0.2957, 0.6648], ["Ca", 0.5288, 0.501, 0.2948], ["O", 0.3563, 0.8399, 0.5198], ["O", 0.8345, 0.4028, 0.4318], ["O", 0.596, 0.5062, 0.4576], ["Ca", 0.985, 0.9946, 0.3872], ["Ca", 0.8734, 0.423, 0.0004], ["O", 0.9085, 0.8432, 0.4537], ["Zn", 0.267, 0.2148, 0.8438], ["Ca", 0.1587, 0.0196, 0.2039], ["Ca", 0.9131, 0.199, 0.1564], ["Ca", 0.7593, 0.9094, 0.5126], ["Ca", 0.0561, 0.5643, 0.6998], ["O", 0.8557, 0.83, 0.9767], ["Ca", 0.0466, 0.3182, 0.6244], ["O", 0.3198, 0.7417, 0.9802], ["O", 0.5516, 0.7222, 0.0588], ["Ca", 0.0916, 0.3683, 0.8643], ["Ca", 0.4268, 0.7168, 0.8263], ["Ca", 0.8307, 0.9654, 0.8711], ["O", 0.3906, 0.641, 0.6589], ["Ca", 0.4294, 0.5932, 0.0405], ["O", 0.6549, 0.7701, 0.5373], ["O", 0.2327, 0.2551, 0.9867], ["Zn", 0.8878, 0.1639, 0.9101], ["O", 0.3454, 0.4036, 0.5899], ["O", 0.7747, 0.9193, 0.6955], ["O", 0.3043, 0.9027, 0.2058], ["O", 0.9623, 0.4236, 0.7613], ["O", 0.1763, 0.5226, 0.8211], ["O", 0.4417, 0.9926, 0.9817], ["O", 0.1673, 0.2519, 0.5018], ["O", 0.1621, 0.0469, 0.3723], ["O", 0.9039, 0.0725, 0.0349], ["Ca", 0.6192, 0.5479, 0.8302], ["Ca", 0.7546, 0.7312, 0.6854], ["O", 0.1553, 0.9748, 0.0315], ["Ca", 0.306, 0.0807, 0.0248], ["Ca", 0.1354, 0.0553, 0.7283], ["Ca", 0.4429, 0.5256, 0.5281], ["O", 0.5224, 0.2503, 0.981], ["O", 0.3653, 0.5162, 0.3701], ["Ca", 0.2576, 0.8895, 0.385], ["Ca", 0.1804, 0.5998, 0.9792], ["O", 0.5464, 0.4803, 0.1154], ["O", 0.6658, 0.9396, 0.9183], ["O", 0.7593, 0.0796, 0.5221], ["Zn", 0.3123, 0.9259, 0.641], ["O", 0.9254, 0.6776, 0.7441], ["Zn", 0.1647, 0.0952, 0.5128], ["Zn", 0.0223, 0.5698, 0.1716], ["Ca", 0.6678, 0.127, 0.6612], ["Ca", 0.8064, 0.3067, 0.756], ["O", 0.6819, 0.5902, 0.2741], ["O", 0.988, 0.0617, 0.8261], ["Ca", 0.9985, 0.4691, 0.4054], ["O", 0.0408, 0.8922, 0.2334], ["Ca", 0.9382, 0.6966, 0.9258], ["O", 0.1364, 0.6595, 0.2109], ["Ca", 0.6708, 0.6074, 0.1076], ["Ca", 0.1045, 0.2219, 0.3338], ["Ca", 0.5896, 0.0847, 0.954], ["Ca", 0.2465, 0.7231, 0.5847], ["O", 0.7793, 0.6018, 0.9567], ["O", 0.7183, 0.5529, 0.6752], ["O", 0.4508, 0.5322, 0.8787], ["O", 0.7986, 0.3505, 0.1379], ["Ca", 0.3327, 0.4816, 0.7491], ["Ca", 0.0797, 0.1279, 0.9783], ["O", 0.8958, 0.2403, 0.6187], ["Ca", 0.3833, 0.3634, 0.98], ["Ca", 0.0164, 0.747, 0.3367], ["Ca", 0.8359, 0.5341, 0.7942]]}, "structure_after_r2scan": {"lattice_angstrom": [[12.536, -0.248, 0.509], [-0.248, 13.216, -0.423], [0.509, -0.423, 12.511]], "sites_fractional": [["Ca", 0.9087, 0.068, 0.6637], ["O", 0.5396, 0.0888, 0.788], ["O", 0.9072, 0.5744, 0.3254], ["Ca", 0.2403, 0.4109, 0.4543], ["O", 0.13, 0.4001, 0.3021], ["Zn", 0.401, 0.022, 0.8454], ["Ca", 0.4246, 0.8724, 0.0738], ["Ca", 0.1604, 0.7919, 0.1193], ["O", 0.9542, 0.1586, 0.3185], ["Ca", 0.8426, 0.2102, 0.463], ["O", 0.1853, 0.8606, 0.7011], ["O", 0.1807, 0.1731, 0.1464], ["Ca", 0.3315, 0.2464, 0.6117], ["Ca", 0.6762, 0.7894, 0.9562], ["Ca", 0.4995, 0.7773, 0.6009], ["O", 0.2761, 0.5028, 0.093], ["O", 0.0896, 0.461, 0.5562], ["Ca", 0.6312, 0.3622, 0.0387], ["Ca", 0.5548, 0.272, 0.803], ["O", 0.2992, 0.0689, 0.6014], ["Ca", 0.7288, 0.632, 0.4094], ["Ca", 0.1873, 0.848, 0.8882], ["O", 0.9905, 0.2662, 0.9994], ["O", 0.0813, 0.7279, 0.9641], ["Ca", 0.7685, 0.4416, 0.2875], ["Ca", 0.2293, 0.5496, 0.2613], ["O", 0.0238, 0.4818, 0.0654], ["O", 0.6909, 0.3985, 0.8721], ["O", 0.2652, 0.0924, 0.8709], ["O", 0.1745, 0.2455, 0.7341], ["O", 0.7742, 0.1533, 0.8407], ["O", 0.5958, 0.7416, 0.7919], ["Ca", 0.039, 0.8491, 0.5929], ["O", 0.0585, 0.0198, 0.574], ["Ca", 0.1426, 0.3554, 0.1161], ["Ca", 0.5968, 0.9166, 0.7831], ["O", 0.4172, 0.8891, 0.7525], ["O", 0.1447, 0.7734, 0.46], ["O", 0.397, 0.3252, 0.7797], ["Ca", 0.951, 0.9213, 0.09], ["Ca", 0.6846, 0.4087, 0.553], ["O", 0.6672, 0.2692, 0.6489], ["Ca", 0.519, 0.5084, 0.2742], ["O", 0.373, 0.8404, 0.5148], ["O", 0.8257, 0.3763, 0.4319], ["O", 0.6112, 0.4854, 0.423], ["Ca", 0.9894, 0.996, 0.3904], ["Ca", 0.887, 0.4005, 0.9976], ["O", 0.9184, 0.8442, 0.4684], ["Zn", 0.2869, 0.2331, 0.833], ["Ca", 0.1843, 0.0033, 0.1884], ["Ca", 0.8909, 0.2027, 0.1615], ["Ca", 0.7631, 0.8965, 0.52], ["Ca", 0.0528, 0.5425, 0.714], ["O", 0.8478, 0.8415, 0.974], ["Ca", 0.0695, 0.2999, 0.6174], ["O", 0.3123, 0.755, 0.9803], ["O", 0.5425, 0.7381, 0.0701], ["Ca", 0.1027, 0.3539, 0.8681], ["Ca", 0.4126, 0.7189, 0.8224], ["Ca", 0.8244, 0.9775, 0.8871], ["O", 0.3872, 0.6457, 0.6501], ["Ca", 0.4077, 0.626, 0.0501], ["O", 0.6641, 0.7498, 0.5296], ["O", 0.2401, 0.3022, 0.9698], ["Zn", 0.9032, 0.1661, 0.9187], ["O", 0.3621, 0.407, 0.5719], ["O", 0.7658, 0.932, 0.7027], ["O", 0.2967, 0.8767, 0.2067], ["O", 0.9476, 0.4135, 0.8051], ["O", 0.1744, 0.5054, 0.822], ["O", 0.4253, 0.0248, 0.0034], ["O", 0.1961, 0.2439, 0.4877], ["O", 0.1731, 0.0404, 0.3619], ["O", 0.8957, 0.0728, 0.0436], ["Ca", 0.6011, 0.5581, 0.8356], ["Ca", 0.7483, 0.712, 0.6797], ["O", 0.1234, 0.9504, 0.0273], ["Ca", 0.338, 0.1687, 0.0358], ["Ca", 0.1531, 0.0605, 0.7286], ["Ca", 0.4563, 0.5339, 0.5156], ["O", 0.4989, 0.2581, 0.9911], ["O", 0.3617, 0.5319, 0.3696], ["Ca", 0.2672, 0.8878, 0.3845], ["Ca", 0.1627, 0.5855, 0.9866], ["O", 0.5283, 0.4948, 0.0896], ["O", 0.6497, 0.9487, 0.94], ["O", 0.7856, 0.0599, 0.5159], ["Zn", 0.3259, 0.9324, 0.6386], ["O", 0.9188, 0.6577, 0.7314], ["Zn", 0.188, 0.0928, 0.5046], ["Zn", 0.9946, 0.5603, 0.1938], ["Ca", 0.6795, 0.1062, 0.663], ["Ca", 0.8095, 0.2961, 0.7545], ["O", 0.6837, 0.5853, 0.2505], ["O", 0.9935, 0.0685, 0.8256], ["Ca", 0.986, 0.4563, 0.4187], ["O", 0.0326, 0.8868, 0.2399], ["Ca", 0.9221, 0.7069, 0.9093], ["O", 0.1129, 0.6551, 0.2084], ["Ca", 0.6592, 0.6193, 0.0929], ["Ca", 0.1271, 0.2102, 0.3217], ["Ca", 0.5889, 0.0996, 0.9619], ["Ca", 0.2524, 0.7283, 0.5779], ["O", 0.7523, 0.6222, 0.9306], ["O", 0.6981, 0.5433, 0.6717], ["O", 0.4276, 0.5555, 0.8797], ["O", 0.7774, 0.3398, 0.1351], ["Ca", 0.3357, 0.482, 0.7397], ["Ca", 0.0977, 0.1091, 0.9837], ["O", 0.9135, 0.2268, 0.62], ["Ca", 0.3895, 0.4065, 0.9762], ["Ca", 0.0148, 0.748, 0.345], ["Ca", 0.8156, 0.5208, 0.7908]]}, "run_times": ["r²SCAN and HSE06 on the channel's crystal in our DFT code (8 atoms): 26 s on 16 vCPUs (Intel Xeon).", "melt, quench and vibrations of the glass with PET-MAD, 6 runs (114 atoms): 795 to 2,146 s each on 4 vCPUs (AMD EPYC, Intel Xeon).", "r²SCAN relaxation of the glass in our DFT code, 6 runs (114 atoms): 209 to 789 s each on 16 vCPUs (AMD EPYC, Intel Xeon).", "levels of the glass in our DFT code, once with HSE06 and twice with dielectric-dependent PBE0, 6 runs (114 atoms): 327 to 732 s each on 16 vCPUs (AMD EPYC, Intel Xeon).", "melt and quench of the insulator on the channel with PET-MAD, 10 runs (230 atoms): 686 to 2,112 s each on 16 vCPUs (AMD EPYC, Intel Xeon).", "r²SCAN relaxation of the stack in our DFT code, 10 runs (230 atoms): 147 to 583 s each on 16 vCPUs (AMD EPYC, Intel Xeon)."]}